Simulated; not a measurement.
{"material": "YPt₂ on AlGaN₂(000-1)", "family": "contacts to nitride semiconductors", "design": {"semiconductor": "AlGaN2", "face": "(000-1)", "contact": "YPt2"}, "name": "YPt₂ on AlGaN₂(000-1)", "semiconductor": "AlGaN2", "semiconductor_face": "(000-1)", "contact": "YPt2", "contact_structure": "relaxed from COD 2310882", "contact_space_group": "Fd-3m", "spin": "none, so any magnetic order is left out", "terminating_element": null, "segregated_element": null, "method": "Periodic cells of alternating semiconductor and contact, each with two interfaces and its own orientation of the contact, which takes the strain. The learned potential PET-MAD chose each cell's endings and arrangement. Our DFT code then relaxed all but the semiconductor's middle in r²SCAN (PAW, 480 eV). A barrier joins r²SCAN's Fermi level to the bulk's HSE06 band edges through the electrostatic potential in that middle, with spin–orbit coupling in the valence edge. It is the named face's, and the interface energy is the mean of that face's and the opposite one's. The interface energy is against the bulk semiconductor and the strained contact, whose strain energy is the learned potential's, at the chemical potentials given, which are in the middle of any range that is left free, and against the pure element for any added atoms. That with no reservoir has each cell at the potentials that favour it least, of those that the two crystals allow with the difference between the two mixed elements held as given. A relaxation has settled once its forces are under 0.12 eV/Å and the next step promises under 0.03 eV, or once they are under 0.35 eV/Å and two steps have gained under 0.03 eV.", "check_against_measurements": {"summary": "This method failed its comparison with measurements on such contacts. Against published electron barriers of 13 contacts on GaN and AlN, it was 1.16 eV off (root mean square), though studies of n-type and p-type layers differ by more than that among themselves. Within one study, the difference between two contacts was 1.00 eV off, which is worse than the 0.42 eV of predicting none. AlGaN₂, BN, most compounds and interface energies are unchecked. That comparison came before the search was made to favour stoichiometric faces, and a rerun of most of its cases was still worse than predicting none. The calculated gaps of GaN and AlN are 3.15 and 5.61 eV, against a measured 3.43 (Liu et al., MRS Proceedings) and 6.02 (Physical Review B 82, 075208, 2010). So these values are this method's, and aren't known to be a real contact's.", "properties": {}}, "notes": ["with one cell, the barrier is that of the arrangement found, and another search could give a different one", "across this face the ordered alloy is a stack of pure planes, and each face is tried with only three of its four endings, so which parent compound's layer the contact meets, and a surplus of up to a plane, needn't be a preference", "on this polar face the barrier is rough, as the potential's slope in the semiconductor's middle is followed in a straight line to the face", "every interface is clean and at 0 K; the search lets the outer 3 to 4 Å of each crystal mix, which for a reactive metal can take up most or all of the contact, as that may be only 11 Å thick", "the search is short and can miss the lowest arrangement, and the barriers have no image lowering or band bending", "the k-mesh is shifted to leave out the zone's centre, so states at a band's very edge aren't sampled; a negative barrier means that the Fermi level lies in the band, and its size is rough", "VASP supplied the band edges' small steps from the k-mesh to the true extrema, and the spin–orbit shift", "the two mixed elements' chemical potentials differ as the energies of formation of AlN and GaN do, or as nearly as the contact allows", "in choosing the cells, any more or less N than a stoichiometric face has was priced at whichever end of the semiconductor's range of chemical potentials favours it least", "AlGaN₂ is an ordered crystal, which stands for the alloy with equal parts", "the search could add or remove outer atoms, so the element that meets the contact needn't be the one that usually ends this face"], "electron_barrier_eV": 0.84, "hole_barrier_eV": 3.34, "hse06_band_gap_eV": 4.18, "interface_energy_J_per_m2": 1.38, "interface_energy_with_no_reservoir_J_per_m2": 2.49, "values_are": "means over the cells", "cells_without_a_result": 0, "barrier_standard_error_eV": 0.27, "barrier_standard_error_is": "from the 0.27 eV by which such a contact's cells usually scatter", "chemical_potentials_against_the_elements_eV": {"Al": -2.6, "Ga": -0.65, "N": -0.65, "Y": -1.78, "Pt": -0.89}, "cells": [{"contact_face": "(111)", "contact_strains_percent": [0.8, 0.8], "area_angstrom2": 25.7, "formula": "Al12Ga12N24Pt12Y8", "electron_barrier_eV": 0.84, "hole_barrier_eV": 3.34, "interface_energy_J_per_m2": 1.38, "rough_electron_barrier_at_the_opposite_face_eV": 2.37, "k_mesh": [6, 6, 1], "largest_force_eV_per_angstrom": 0.033, "relaxation_settled": true, "thickest_mixed_layer_angstrom": 0.0, "contact_atoms": 20, "contact_atoms_over_3.6_angstrom_from_the_semiconductors": 15, "structure_from_the_learned_potential": {"lattice_angstrom": [[4.718, 2.724, 0.0], [-4.718, 2.724, 0.0], [0.01, 1.809, 35.806]], "species": ["Pt", "Pt", "Pt", "Y", "Pt", "Y", "Ga", "N", "Ga", "N", "N", "Ga", "Al", "Al", "Al", "N", "N", "N", "Ga", "Ga", "Ga", "N", "N", "N", "Al", "Al", "Al", "N", "N", "N", "Ga", "Ga", "Ga", "N", "N", "N", "Al", "Al", "Al", "N", "N", "N", "Ga", "Ga", "Ga", "N", "N", "N", "Al", "Al", "Al", "N", "N", "N", "Y", "Y", "Pt", "Pt", "Pt", "Y", "Pt", "Y", "Pt", "Pt", "Pt", "Y", "Pt", "Y"], "cartesian_positions_angstrom": [[-0.025, 2.669, -12.589], [2.308, 4.136, -12.592], [-2.305, 4.104, -12.589], [-0.002, 5.449, -11.086], [-1.578, 2.724, -10.183], [1.571, 2.723, -10.157], [-1.461, 1.063, -8.002], [1.576, 2.724, -7.543], [-0.186, 3.645, -8.001], [0.003, -0.0, -7.314], [-1.569, 2.724, -7.074], [1.657, 0.737, -7.999], [-1.572, 2.723, -5.257], [0.003, -0.0, -5.384], [1.574, 2.724, -5.47], [-3.162, 3.655, -4.818], [-1.583, 0.879, -4.818], [0.029, 3.635, -4.82], [-3.145, 3.632, -2.846], [-1.573, 0.908, -2.846], [0.0, 3.632, -2.846], [-1.573, 2.724, -2.178], [0.0, 0.0, -2.178], [1.573, 2.724, -2.178], [-1.573, 2.724, -0.286], [0.0, 0.0, -0.286], [1.573, 2.724, -0.286], [-3.145, 3.632, 0.286], [-1.573, 0.908, 0.286], [0.0, 3.632, 0.286], [-3.145, 3.632, 2.252], [-1.573, 0.908, 2.252], [0.0, 3.632, 2.252], [-1.573, 2.724, 2.919], [0.0, 0.0, 2.919], [1.573, 2.724, 2.919], [-1.572, 2.725, 4.801], [0.001, 0.0, 4.801], [1.574, 2.725, 4.801], [-3.146, 3.632, 5.396], [-1.572, 0.909, 5.397], [0.001, 3.631, 5.396], [-1.57, 0.916, 7.337], [1.566, 0.909, 7.337], [0.004, 3.628, 7.337], [-0.009, 5.441, 8.031], [1.584, 2.722, 8.032], [-1.576, 2.738, 8.031], [-1.615, 2.78, 9.891], [-0.024, 5.386, 9.891], [1.641, 2.737, 9.891], [1.514, 0.881, 10.587], [-1.57, 0.975, 10.588], [0.055, 3.598, 10.59], [0.0, 1.815, 12.118], [1.574, 4.539, 12.746], [1.619, 1.982, 14.426], [4.056, 3.055, 14.425], [-0.95, 3.132, 14.432], [1.574, 4.54, 16.094], [0.003, 1.81, 16.618], [-1.57, 4.539, 17.233], [0.796, 3.176, 18.817], [-3.945, 3.175, 18.83], [-1.576, 1.833, 18.818], [-1.573, 4.54, 20.486], [1.575, 4.534, 21.026], [0.001, 1.813, 21.473]]}, "structure_relaxed_in_r2scan": {"lattice_angstrom": [[4.718, 2.724, 0.0], [-4.718, 2.724, 0.0], [-0.001, 1.821, 35.805]], "species": ["Pt", "Pt", "Pt", "Y", "Pt", "Y", "Ga", "N", "Ga", "N", "N", "Ga", "Al", "Al", "Al", "N", "N", "N", "Ga", "Ga", "Ga", "N", "N", "N", "Al", "Al", "Al", "N", "N", "N", "Ga", "Ga", "Ga", "N", "N", "N", "Al", "Al", "Al", "N", "N", "N", "Ga", "Ga", "Ga", "N", "N", "N", "Al", "Al", "Al", "N", "N", "N", "Y", "Y", "Pt", "Pt", "Pt", "Y", "Pt", "Y", "Pt", "Pt", "Pt", "Y", "Pt", "Y"], "cartesian_positions_angstrom": [[-0.01, 2.678, -12.575], [2.335, 4.125, -12.577], [-2.304, 4.096, -12.57], [0.005, 5.451, -11.055], [-1.581, 2.719, -10.172], [1.571, 2.727, -10.125], [-1.451, 1.055, -8.018], [1.572, 2.723, -7.515], [-0.19, 3.663, -8.018], [0.0, -0.001, -7.271], [-1.572, 2.723, -7.08], [1.641, 0.727, -8.017], [-1.573, 2.724, -5.275], [0.0, -0.001, -5.382], [1.573, 2.724, -5.49], [-3.16, 3.657, -4.799], [-1.585, 0.883, -4.799], [0.028, 3.632, -4.799], [-3.145, 3.632, -2.846], [-1.573, 0.908, -2.846], [0.0, 3.632, -2.846], [-1.573, 2.724, -2.178], [0.0, 0.0, -2.178], [1.573, 2.724, -2.178], [-1.573, 2.724, -0.286], [0.0, 0.0, -0.286], [1.573, 2.724, -0.286], [-3.145, 3.632, 0.286], [-1.573, 0.908, 0.286], [0.0, 3.632, 0.286], [-3.145, 3.632, 2.252], [-1.573, 0.908, 2.252], [0.0, 3.632, 2.252], [-1.573, 2.724, 2.919], [0.0, 0.0, 2.919], [1.573, 2.724, 2.919], [-1.573, 2.725, 4.806], [-0.001, -0.0, 4.807], [1.573, 2.724, 4.806], [-3.148, 3.631, 5.391], [-1.572, 0.91, 5.391], [0.002, 3.63, 5.391], [-1.57, 0.914, 7.346], [1.566, 0.908, 7.346], [0.003, 3.627, 7.345], [-0.008, 5.439, 8.015], [1.584, 2.722, 8.015], [-1.576, 2.735, 8.015], [-1.616, 2.771, 9.9], [-0.019, 5.387, 9.899], [1.635, 2.738, 9.9], [1.515, 0.888, 10.545], [-1.561, 0.967, 10.546], [0.045, 3.593, 10.547], [0.0, 1.815, 12.14], [1.571, 4.537, 12.874], [1.631, 1.702, 14.425], [3.809, 3.194, 14.435], [-0.71, 3.279, 14.434], [1.573, 4.543, 16.137], [0.018, 1.815, 16.611], [-1.573, 4.543, 17.276], [0.78, 3.187, 18.835], [-3.915, 3.194, 18.842], [-1.56, 1.807, 18.829], [-1.558, 4.544, 20.51], [1.586, 4.538, 21.043], [0.001, 1.82, 21.504]]}}], "notes_on_the_results": {"notes": ["the search could add or remove atoms at the chemical potentials given, as if from a reservoir, and the interface energy includes what that gained; had the two crystals been their only source, with pure elements left over or the alloy's proportions shifted, the same cells would give 2.49 J/m², or less if those elements reacted in turn"]}, "run_times": ["structure search with the learned potential PET-MAD (68 atoms): 473 s on 16 vCPUs (AMD EPYC).", "r²SCAN relaxation in our DFT code (68 atoms): 106 s on 16 vCPUs (AMD EPYC).", "r²SCAN single point in our DFT code (68 atoms): 185 s on 16 vCPUs (AMD EPYC)."]}